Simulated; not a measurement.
{"material": "amorphous SiO₂/largely crystalline HfO₂ with an oxide layer of V, at 3.6×10¹⁴ cations/cm²", "family": "thinner and thicker dipole layers between amorphous silica and largely crystalline hafnia", "design": {"dopant": "V", "codopant": null, "share": 50, "cations": 4}, "added_cations_1e14_per_cm2": {"V": 3.63}, "method": "Learned potentials made this structure. NEP89 quenched the two films, and PET-MAD relaxed them, and then, with every mass set to 25 u, melted the middle of the stack at 5000 K, held it at 3200 K for 4.5 ps, cooled it to 1400 K in 9 ps and then to 100 K, and relaxed it. r²SCAN at 500 eV (PAW, Γ point, dipole correction) then relaxed it for up to 12 steps, towards 0.12 eV/Å. Atoms tagged 0 stayed where the potentials put them, and those tagged 2 moved as one body. The undoped stacks' and crystalline oxides' values were calculated beforehand in the DFT code, with the same PAW files. A threshold shift is the vacuum step of a blank, which is the same stack with a layer of HfO₂, less this stack's. The blank's layer has as many cations as this one. What HSE06 adds to the blank is taken from a blank with eight. No cell was tested for whether bonds still join the silica to the hafnia.", "check_against_measurements": "At this dose the method failed its check. With La, Al and Y, mean shifts from the blank were 0.165 V off, where predicting no shift gives 0.166, though the three came out in the measured order. From the stack with no layer, which wasn't the check's zero, they were 0.05 V off. The measured values were interpolated or scaled from other doses, and the other elements and quantities are unchecked at this one. No measured shift was compared for V.", "limits": "There is no silicon channel, gate metal or fixed charge, and the layer was put at the interface by hand. The potentials have no explicit long-range electrostatics. PET-MAD's energies favour large dipoles more than r²SCAN's do, so it probably exaggerates differences between layers. The slab's free faces can set its gap. The melt's height is fixed by an assumed volume for each oxide, which the added thickness mostly repeats.", "note": "This is one small glass. Its step scatters from glass to glass by 0.6 to 1.2 V, depending on the layer, so only the mean of many is a prediction. A state's shares are as the DFT code divides it among the atoms, and another division would give other shares.", "zero_of_the_shifts": "The blank only adds HfO₂ to HfO₂, which should shift nothing, yet its vacuum step lies 0.21 ± 0.05 V from that of the stack with no layer, for an unknown cause. So the zero of these shifts is unsure by about that much, and those from the blank were mostly more negative than the measured ones. This layer's mean shift is negative from the blank and positive from the stack with no layer, so the calculation doesn't show which way it moves a threshold.", "threshold_shift_of_all_cells_V": {"mean": -0.183, "standard_error": 0.064, "cells": 127, "mean_from_the_stack_with_no_layer": 0.032}, "r2SCAN": {"vacuum_step_hafnia_less_silica_eV": -1.818, "slab_gap_eV": 1.798, "highest_filled_state_shares": {"Si": 0.01, "O": 0.94, "Hf": 0.05, "V": 0.0}, "lowest_empty_state_shares": {"Si": 0.0, "O": 0.26, "Hf": 0.01, "V": 0.72}, "threshold_shift_V": 0.558, "largest_force_left_eV_per_angstrom": 0.107, "dopants": {"V": {"effective_coordination_number": 4.17, "oxygen_bond_angstrom": 1.74, "share_of_its_oxygens_on_Si": 0.12, "share_of_its_oxygens_on_Hf": 0.81}}, "Si_O_Si_bridges": 45, "oxygens_on_one_Si": 6, "O_O_bonds": 0}, "structure_from_the_learned_potentials": {"cell_angstrom": [10.5, 10.5, 28.0], "elements": "Si O Si O O O O O O Si O O O O Si Si O Si O Si O O O O Si O Si Si O O Si O O Si Si Si O O O Si O Si O O O Si Si Si Si O O O O O O O O O O O Si Si O O Si O O Si O O O O O O O Hf Hf O O Hf O O O Hf O O Hf O Hf O O Hf O Hf O O Hf Hf O O Hf O O Hf O O O O Hf Hf Hf O O O O O Hf O Hf O O O O O O O O Hf Hf O O O Hf Hf Hf O O O O O O Hf Hf O O O O O O O O O V V O V O V", "tags": "00010100001101010001111001111001111101100101001000011001000111011110001111212111112121212121211111221211212122221112212222211211122122121222122211111111111111", "positions_angstrom": [[9.522, 5.212, 6.305], [1.116, 10.161, 7.515], [8.882, 2.516, 6.298], [1.277, 10.057, 11.428], [2.77, 6.05, 5.472], [8.119, 3.232, 12.168], [8.828, 3.955, 5.521], [6.67, 3.954, 8.871], [2.35, 8.626, 5.59], [1.227, 9.735, 5.925], [10.448, 7.963, 12.406], [1.514, 10.455, 15.502], [7.623, 1.512, 6.031], [4.537, 8.264, 9.992], [9.323, 7.994, 6.244], [3.405, 4.43, 9.035], [2.025, 3.406, 5.21], [4.542, 7.228, 8.755], [2.175, 1.933, 7.26], [2.567, 0.486, 11.102], [8.463, 1.235, 10.462], [0.17, 1.279, 9.059], [2.414, 2.016, 11.59], [5.944, 7.46, 7.936], [6.15, 8.318, 6.556], [3.86, 10.193, 11.656], [9.038, 7.162, 12.103], [9.84, 7.994, 9.377], [2.78, 0.587, 9.488], [8.635, 5.38, 7.672], [1.447, 2.0, 5.803], [8.81, 7.248, 10.44], [6.125, 2.129, 10.824], [4.723, 8.168, 14.224], [9.28, 4.166, 11.575], [1.748, 3.474, 11.364], [1.71, 0.561, 5.082], [4.27, 3.118, 9.34], [5.902, 9.2, 14.732], [3.375, 7.465, 6.04], [9.518, 6.581, 5.462], [7.503, 1.816, 11.65], [7.717, 8.217, 6.137], [4.275, 5.753, 9.384], [3.365, 7.484, 7.666], [2.111, 4.739, 6.186], [1.135, 8.417, 11.413], [8.258, 4.146, 8.647], [6.875, 0.624, 7.197], [3.033, 4.495, 7.481], [9.944, 7.774, 7.75], [7.303, 0.958, 12.989], [0.186, 3.368, 11.689], [5.924, 9.937, 6.649], [8.842, 2.826, 7.896], [9.584, 9.525, 9.763], [4.935, 7.755, 5.585], [0.576, 4.932, 6.684], [10.242, 9.147, 5.556], [0.845, 7.75, 9.946], [9.208, 0.477, 9.243], [5.796, 2.649, 9.329], [5.98, 1.523, 8.189], [9.332, 5.566, 12.355], [4.016, 8.567, 11.489], [9.037, 4.394, 10.005], [5.395, 6.83, 14.908], [1.67, 0.915, 8.413], [10.326, 1.927, 5.926], [8.086, 10.448, 8.042], [2.082, 4.198, 9.961], [2.594, 7.842, 11.777], [4.987, 8.019, 12.626], [7.027, 7.283, 17.231], [1.526, 4.622, 22.913], [6.691, 0.585, 14.851], [8.531, 6.068, 21.383], [8.184, 9.603, 15.675], [7.947, 7.668, 13.169], [6.704, 8.342, 18.876], [2.169, 2.524, 14.276], [1.475, 6.432, 19.31], [6.774, 2.232, 20.907], [9.982, 2.622, 18.746], [1.519, 2.179, 22.85], [2.263, 8.772, 18.379], [3.275, 3.475, 22.489], [2.182, 0.793, 19.13], [6.776, 3.482, 22.494], [8.731, 8.783, 19.062], [5.029, 9.873, 22.91], [3.343, 7.076, 18.82], [10.273, 7.474, 20.892], [3.267, 2.997, 18.779], [8.538, 1.092, 19.275], [0.485, 4.467, 14.837], [6.702, 1.757, 18.461], [7.382, 7.756, 15.166], [6.779, 10.202, 21.096], [8.532, 9.88, 22.908], [6.774, 5.044, 18.435], [3.279, 4.946, 21.098], [4.659, 8.828, 19.107], [1.961, 8.751, 16.237], [10.276, 10.201, 21.086], [5.281, 6.292, 19.274], [3.274, 2.225, 20.902], [10.303, 5.686, 17.368], [5.029, 0.816, 21.388], [10.279, 8.728, 22.476], [1.527, 0.813, 21.375], [10.268, 2.228, 20.896], [10.446, 8.633, 17.248], [10.139, 1.295, 17.36], [8.409, 6.15, 19.278], [8.527, 2.186, 22.859], [5.029, 6.064, 21.386], [3.722, 7.29, 16.812], [3.28, 8.727, 22.48], [6.789, 7.48, 20.901], [3.282, 7.473, 20.897], [3.281, 10.198, 21.089], [5.023, 4.625, 22.918], [6.871, 10.141, 18.046], [4.803, 0.989, 19.195], [1.528, 7.432, 22.845], [3.359, 4.904, 15.052], [10.111, 7.266, 18.755], [3.116, 1.151, 15.512], [8.539, 7.436, 22.858], [6.778, 4.952, 21.104], [3.689, 10.247, 16.971], [8.527, 0.82, 21.381], [1.528, 6.059, 21.379], [8.99, 10.145, 17.49], [5.022, 2.182, 22.863], [5.473, 3.487, 18.79], [5.034, 7.432, 22.856], [8.528, 4.63, 22.914], [10.278, 4.946, 21.094], [8.852, 6.314, 15.251], [6.784, 8.73, 22.486], [10.274, 3.476, 22.485], [1.53, 9.873, 22.9], [5.796, 4.996, 16.632], [7.051, 1.674, 16.505], [1.328, 3.393, 18.898], [4.835, 1.138, 14.626], [3.302, 2.421, 16.959], [3.454, 5.061, 17.787], [8.145, 3.52, 18.412], [1.051, 7.105, 15.365], [2.065, 4.149, 14.2], [3.479, 10.211, 18.656], [3.267, 8.644, 14.626], [4.282, 5.673, 16.349], [2.325, 4.5, 12.529], [10.405, 5.925, 15.71]]}, "structure_after_r2SCAN": {"cell_angstrom": [10.5, 10.5, 28.0], "elements": "Si O Si O O O O O O Si O O O O Si Si O Si O Si O O O O Si O Si Si O O Si O O Si Si Si O O O Si O Si O O O Si Si Si Si O O O O O O O O O O O Si Si O O Si O O Si O O O O O O O Hf Hf O O Hf O O O Hf O O Hf O Hf O O Hf O Hf O O Hf Hf O O Hf O O Hf O O O O Hf Hf Hf O O O O O Hf O Hf O O O O O O O O Hf Hf O O O Hf Hf Hf O O O O O O Hf Hf O O O O O O O O O V V O V O V", "tags": "00010100001101010001111001111001111101100101001000011001000111011110001111212111112121212121211111221211212122221112212222211211122122121222122211111111111111", "positions_angstrom": [[9.522, 5.212, 6.305], [1.116, 10.161, 7.515], [8.882, 2.516, 6.298], [1.419, 10.019, 11.454], [2.77, 6.05, 5.472], [8.187, 3.215, 12.162], [8.828, 3.955, 5.521], [6.67, 3.954, 8.871], [2.35, 8.626, 5.59], [1.227, 9.735, 5.925], [10.69, 7.843, 12.38], [2.052, 10.352, 15.499], [7.623, 1.512, 6.031], [4.595, 8.3, 9.949], [9.323, 7.994, 6.244], [3.425, 4.43, 9.026], [2.025, 3.406, 5.21], [4.542, 7.228, 8.755], [2.175, 1.933, 7.26], [2.681, 0.461, 11.068], [8.506, 1.285, 10.376], [0.191, 1.284, 9.054], [2.506, 1.99, 11.532], [5.944, 7.46, 7.936], [6.15, 8.318, 6.556], [3.998, 10.212, 11.636], [9.277, 7.076, 12.06], [9.972, 8.018, 9.364], [2.812, 0.545, 9.449], [8.635, 5.38, 7.672], [1.447, 2.0, 5.803], [9.024, 7.187, 10.425], [6.174, 2.119, 10.838], [5.219, 8.101, 14.121], [9.375, 4.104, 11.549], [1.83, 3.438, 11.332], [1.71, 0.561, 5.082], [4.291, 3.122, 9.36], [6.395, 9.101, 14.688], [3.375, 7.465, 6.04], [9.518, 6.581, 5.462], [7.592, 1.804, 11.603], [7.717, 8.217, 6.137], [4.28, 5.759, 9.393], [3.365, 7.484, 7.666], [2.111, 4.739, 6.186], [1.338, 8.382, 11.394], [8.258, 4.146, 8.647], [6.875, 0.624, 7.197], [3.033, 4.495, 7.481], [9.944, 7.774, 7.75], [7.597, 0.845, 12.886], [0.279, 3.306, 11.679], [5.924, 9.937, 6.649], [8.842, 2.826, 7.896], [9.62, 9.527, 9.764], [4.935, 7.755, 5.585], [0.576, 4.932, 6.684], [10.242, 9.147, 5.556], [1.01, 7.831, 9.888], [9.236, 0.466, 9.204], [5.815, 2.641, 9.341], [5.98, 1.523, 8.189], [9.512, 5.487, 12.337], [4.201, 8.59, 11.482], [9.074, 4.353, 9.995], [5.874, 6.732, 14.778], [1.67, 0.915, 8.413], [10.326, 1.927, 5.926], [8.086, 10.448, 8.042], [2.093, 4.196, 9.937], [2.8, 7.83, 11.794], [5.313, 8.053, 12.501], [7.59, 7.121, 17.173], [2.199, 4.494, 22.811], [7.208, 0.472, 14.788], [9.204, 5.939, 21.281], [8.734, 9.484, 15.593], [8.206, 7.61, 13.125], [7.342, 8.226, 18.811], [2.707, 2.415, 14.186], [2.135, 6.308, 19.207], [7.447, 2.103, 20.805], [10.625, 2.506, 18.64], [2.192, 2.05, 22.749], [2.901, 8.66, 18.331], [3.948, 3.346, 22.388], [2.819, 0.659, 19.054], [7.449, 3.353, 22.392], [9.366, 8.66, 18.964], [5.702, 9.744, 22.808], [4.001, 6.935, 18.71], [10.946, 7.346, 20.79], [3.917, 2.929, 18.686], [9.201, 0.962, 19.172], [1.004, 4.328, 14.847], [7.348, 1.646, 18.371], [7.877, 7.668, 15.129], [7.452, 10.073, 20.995], [9.205, 9.751, 22.806], [7.419, 4.944, 18.288], [3.952, 4.817, 20.996], [5.308, 8.694, 18.986], [2.539, 8.648, 16.188], [10.948, 10.072, 20.984], [5.941, 6.157, 19.184], [3.947, 2.096, 20.8], [10.915, 5.624, 17.259], [5.702, 0.688, 21.286], [10.952, 8.6, 22.374], [2.2, 0.684, 21.273], [10.941, 2.1, 20.794], [11.071, 8.526, 17.167], [10.764, 1.189, 17.249], [9.067, 6.031, 19.176], [9.2, 2.058, 22.757], [5.702, 5.935, 21.284], [4.27, 7.16, 16.697], [3.953, 8.598, 22.378], [7.462, 7.351, 20.799], [3.955, 7.344, 20.795], [3.954, 10.069, 20.987], [5.696, 4.496, 22.816], [7.512, 10.019, 17.964], [5.452, 0.863, 19.098], [2.201, 7.303, 22.744], [3.916, 4.777, 14.929], [10.762, 7.155, 18.671], [3.635, 1.062, 15.452], [9.212, 7.307, 22.756], [7.451, 4.824, 21.002], [4.306, 10.139, 16.883], [9.2, 0.692, 21.279], [2.201, 5.93, 21.277], [9.613, 10.035, 17.39], [5.695, 2.053, 22.762], [6.134, 3.378, 18.664], [5.707, 7.304, 22.754], [9.201, 4.501, 22.813], [10.951, 4.818, 20.992], [9.421, 6.309, 15.148], [7.457, 8.601, 22.384], [10.947, 3.347, 22.384], [2.203, 9.744, 22.799], [6.404, 4.87, 16.475], [7.644, 1.573, 16.422], [1.975, 3.265, 18.808], [5.372, 1.055, 14.619], [3.875, 2.322, 16.884], [4.108, 4.949, 17.69], [8.786, 3.404, 18.303], [1.621, 7.02, 15.232], [2.559, 4.041, 14.146], [4.111, 10.089, 18.562], [3.781, 8.585, 14.559], [4.892, 5.558, 16.192], [2.525, 4.428, 12.472], [10.968, 5.866, 15.6]]}, "run_times": ["melt and quench of 2 cells with the learned potential PET-MAD, 64 runs (158 atoms): 4,164 to 5,514 s each on 4 vCPUs (AMD EPYC).", "r²SCAN relaxation, 128 runs (158 atoms): 107 to 878 s each on 16 vCPUs (AMD EPYC, Intel Xeon).", "HSE06 single point, 4 runs (158 atoms): 490 to 1,251 s each on 16 vCPUs (AMD EPYC, Intel Xeon)."]}